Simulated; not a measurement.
{"series": "P on B's site in cubic BN, at each charge, as a scatterer of heat", "what_changes": "the charge", "about": "These values are gathered from the members' own records, and the series may have further members that aren't given here. A pair of members is compared in the methods that have both. The methods disagree on it if two put it in opposite orders, each by more than any stated margin, and it's otherwise too close to tell if one is within that margin. Signs are counted likewise. A percentage is null where the mean size is within the margin. Agreement between methods doesn't show that they're right.", "quantities": [{"quantity": "the thermal resistivity that 1e20 defects per cm³ add at 300 K, in m K/kW", "methods_and_checks": ["Each value is from VASP's force constants in that method, our T-matrix for one defect, and phono3py's Boltzmann equation, with our own sum over the three lowest branches. HSE06 and PBEsol take part of their force constants from r²SCAN, so the three aren't independent. Scattering by free carriers is left out, and for dopants that give them the measured added resistivity is typically four times r²SCAN's. For other impurities r²SCAN's is typically off by a factor of 1.6, either way. Both missed our pass mark of 1.5. Defects nearly always lower the conductivity, so the tally of signs says little here."], "members": [{"member": "a charge of +2", "r²SCAN": 0.869, "HSE06": 0.792, "PBEsol": 0.837}, {"member": "a charge of +1", "r²SCAN": 1.07, "HSE06": 0.97, "PBEsol": 1.08}, {"member": "a charge of 0", "r²SCAN": 1.65, "HSE06": 1.49, "PBEsol": 1.74}], "agreement": {"all methods": {"on_each_member's_sign": {"agree": 3, "disagree": 0}, "on_each_pair's_order": {"agree": 3, "disagree": 0}}, "HSE06 against r²SCAN": {"on_each_member's_sign": {"agree": 3, "disagree": 0}, "on_each_pair's_order": {"agree": 3, "disagree": 0}, "mean_difference": -0.112, "mean_absolute_difference_as_percent_of_the_mean_size": 9.4, "mean_absolute_difference_in_changes_between_members_as_percent_of_their_mean_size": 10.6}, "PBEsol against r²SCAN": {"on_each_member's_sign": {"agree": 3, "disagree": 0}, "on_each_pair's_order": {"agree": 3, "disagree": 0}, "mean_difference": 0.0227, "mean_absolute_difference_as_percent_of_the_mean_size": 3.7, "mean_absolute_difference_in_changes_between_members_as_percent_of_their_mean_size": 15.6}}}, {"quantity": "the fall in the conductivity, as a mean over directions, at 300 K with 1e20 defects per cm³, in per cent", "methods_and_checks": ["Each value is from VASP's force constants in that method, our T-matrix for one defect, and phono3py's Boltzmann equation, with our own sum over the three lowest branches. HSE06 and PBEsol take part of their force constants from r²SCAN, so the three aren't independent. Scattering by free carriers is left out, and for dopants that give them the measured added resistivity is typically four times r²SCAN's. For other impurities r²SCAN's is typically off by a factor of 1.6, either way. Both missed our pass mark of 1.5. Defects nearly always lower the conductivity, so the tally of signs says little here."], "members": [{"member": "a charge of +2", "r²SCAN": 40.7, "HSE06": 41.0, "PBEsol": 41.4}, {"member": "a charge of +1", "r²SCAN": 45.7, "HSE06": 46.0, "PBEsol": 47.6}, {"member": "a charge of 0", "r²SCAN": 56.5, "HSE06": 56.8, "PBEsol": 59.5}], "agreement": {"margin": 1.0, "all methods": {"on_each_member's_sign": {"agree": 3, "disagree": 0}, "on_each_pair's_order": {"agree": 3, "disagree": 0}}, "HSE06 against r²SCAN": {"on_each_member's_sign": {"agree": 3, "disagree": 0}, "on_each_pair's_order": {"agree": 3, "disagree": 0}, "mean_difference": 0.3, "mean_absolute_difference_as_percent_of_the_mean_size": 0.6, "mean_absolute_difference_in_changes_between_members_as_percent_of_their_mean_size": 0.0}, "PBEsol against r²SCAN": {"on_each_member's_sign": {"agree": 3, "disagree": 0}, "on_each_pair's_order": {"agree": 3, "disagree": 0}, "mean_difference": 1.87, "mean_absolute_difference_as_percent_of_the_mean_size": 3.9, "mean_absolute_difference_in_changes_between_members_as_percent_of_their_mean_size": 14.6}}}, {"quantity": "the guest's mean stiffness against being moved alone, as a change in per cent from that of the atom that it replaces", "methods_and_checks": ["Each value is from VASP's force constants in that method, our T-matrix for one defect, and phono3py's Boltzmann equation, with our own sum over the three lowest branches. HSE06 and PBEsol take part of their force constants from r²SCAN, so the three aren't independent. Scattering by free carriers is left out, and for dopants that give them the measured added resistivity is typically four times r²SCAN's. For other impurities r²SCAN's is typically off by a factor of 1.6, either way. Both missed our pass mark of 1.5."], "members": [{"member": "a charge of +2", "r²SCAN": 72.0, "HSE06": 67.0, "PBEsol": 64.0}, {"member": "a charge of +1", "r²SCAN": 43.0, "HSE06": 41.0, "PBEsol": 37.0}, {"member": "a charge of 0", "r²SCAN": 48.0, "HSE06": 46.0, "PBEsol": 39.0}], "agreement": {"margin": 2.0, "all methods": {"on_each_member's_sign": {"agree": 3, "disagree": 0}, "on_each_pair's_order": {"agree": 2, "disagree": 0, "too_close_to_tell": 1}}, "HSE06 against r²SCAN": {"on_each_member's_sign": {"agree": 3, "disagree": 0}, "on_each_pair's_order": {"agree": 3, "disagree": 0}, "mean_difference": -3.0, "mean_absolute_difference_as_percent_of_the_mean_size": 5.5, "mean_absolute_difference_in_changes_between_members_as_percent_of_their_mean_size": 10.3}, "PBEsol against r²SCAN": {"on_each_member's_sign": {"agree": 3, "disagree": 0}, "on_each_pair's_order": {"agree": 2, "disagree": 0, "too_close_to_tell": 1}, "mean_difference": -7.67, "mean_absolute_difference_as_percent_of_the_mean_size": 14.1, "mean_absolute_difference_in_changes_between_members_as_percent_of_their_mean_size": 10.3}}}]}